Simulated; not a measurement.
{"formula": "TiSnO4", "space_group": "I4_1md", "property": "band gap under pressure", "method": {"name": "r²SCAN, from cells of slightly less and more volume with the shape and atoms relaxed, at 0 K", "program": "dft", "known_error": "In our tests of r²SCAN on nine mostly stiff crystals without moments, the gap's dE/d ln V was on average 1.0 eV from the measured one and its dE/dP 7 meV per GPa, though a soft crystal's error per GPa can be many times that."}, "notes": ["The slopes leave out spin–orbit coupling, which can change them.", "The remaining notes are on the crystal's structure and ground state.", "The gap in r²SCAN is typically 20 to 30% too narrow, by our tests."], "structure": {"cell": {"a": 6.618, "c": 6.177}, "sites": [["Ti", "4a", 0, 0, 0], ["Sn", "4a", 0, 0, 0.4978], ["O", "8b", 0, 0.1932, 0.7589], ["O", "8b", 0, 0.1965, 0.2363]], "relaxed_in": "r²SCAN", "starting_structure": "a calculated one from the Alexandria database"}, "values": {"gap_slope_with_pressure_meV_per_GPa": 9.5, "gap_slope_with_log_volume_eV": -2.04, "least_direct_gap_slope_with_log_volume_eV": -2.04, "hydrostatic_bulk_modulus_GPa": 215}, "ground_state": {"method": "r²SCAN", "program": "dft", "energy_above_hull_meV_per_atom": 49, "band_gap_eV": 2.2, "band_gap_with_spin_orbit_eV": 2.2, "magnetic_order": "none"}, "notes_on_the_results": {"notes": ["With 2% less and more volume (steps of 0.02 in ln V), and the shape and atoms relaxed, the pressure changes by +4.53 and −4.09 GPa, which is a bulk modulus of 215 GPa. Each 1% of volume changes a by 0.41% and c by 0.19%.", "The r²SCAN gap changes by +43 meV when squeezed and by −39 meV when stretched, so dE/d ln V is −2.04 eV and dE/dP is 9.5 meV per GPa.", "The gap stays direct, so the least direct gap has nearly the same slope.", "The remaining notes are on the crystal's structure and ground state.", "Another structure of this formula, one from the Materials Project in space group Cmmm, lies 24 meV per atom below the crystal."]}, "run_times": {"this_property": ["r²SCAN relaxation in a fixed cell, 5 runs (12 atoms, 256 k-points): from 6 s (2 steps) to 11 s (3 steps) on 16 vCPUs (AMD EPYC), summing to 43 s.", "r²SCAN single point with band energies, 3 runs (12 atoms, 4×4×4 k-mesh): from 7 s (bands at 36 k-points) to 7 s (bands at 38 k-points) on 4 vCPUs (AMD EPYC), summing to 21 s.", "Together these used 13 vCPU-minutes."]}}